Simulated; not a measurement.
{"formula": "C2H4N4O2S2", "space_group": "P2_1/c", "property": "refractive index and optical absorption", "method": {"name": "r²SCAN+rVV10 by independent particles, moved to HSE06's gap, without excitons, local fields, phonons or spin–orbit coupling", "program": "dft", "known_error": "In our tests on three crystals of molecules or rare-gas atoms the refractive index was 6 to 9% too high, partly because their relaxed cells are denser than the measured ones."}, "notes": ["Local fields, which are strong in a molecule or a molecular ion, would lower the index most along its bonds, and can halve the birefringence, though they hardly changed a carbonate's.", "The onsets rest on HSE06's gap, which is too narrow in such crystals, and leave out excitons, which lower a real edge and so take back much of that error, or reverse it. In our two tests, that gap lay 0.3 and 0.4 eV above the measured edge of absorption.", "The remaining notes are on the crystal's structure and ground state.", "In a crystal of molecules, the gap in r²SCAN+rVV10 was typically 35 to 45% narrower than by G₀W₀ in our tests."], "structure": {"cell": {"a": 7.212, "b": 10.693, "c": 10.507, "beta": 129.4}, "sites": [["C", "4e", 0.0166, 0.2063, 0.1475], ["C", "4e", 0.259, 0.1385, 0.6555], ["H", "4e", 0.0583, 0.6222, 0.2179], ["H", "4e", 0.2239, 0.5686, 0.4221], ["H", "4e", 0.2041, 0.6287, 0.6759], ["H", "4e", 0.3438, 0.5893, 0.8841], ["O", "4e", 0.3271, 0.5643, 0.0581], ["O", "4e", 0.4574, 0.0286, 0.1424], ["N", "4e", 0.0174, 0.7162, 0.492], ["N", "4e", 0.1095, 0.6309, 0.3324], ["N", "4e", 0.1192, 0.1941, 0.5142], ["N", "4e", 0.3196, 0.5721, 0.7791], ["S", "4e", 0.2361, 0.192, 0.8008], ["S", "4e", 0.458, 0.017, 0.6996]], "relaxed_in": "r²SCAN+rVV10", "starting_structure": "a measured one from the Crystallography Open Database"}, "values": {"refractive_index_at_long_wavelengths": 1.8, "electronic_permittivity": 3.25, "refractive_index_at_589_nm": 1.85, "refractive_index_at_589_nm_by_polarisation": {"along b": 1.8, "at 26° from a": 1.82, "at 13° from c": 1.92}, "birefringence_at_long_wavelengths": 0.125, "birefringence_at_589_nm": 0.119, "abbe_number": 23, "onset_of_direct_absorption_at_1_per_μm_eV": 4.3, "onset_above_band_gap_eV": 0.05, "onset_of_direct_absorption_at_10_per_μm_eV": 4.34, "direct_absorption_at_589_nm_per_μm": 0, "efficiency_of_an_ideal_solar_cell_0.5_μm_thick_by_direct_absorption_percent": 0.0}, "ground_state": {"method": "r²SCAN+rVV10", "program": "dft", "energy_above_hull_meV_per_atom": 251, "magnetic_order": "none"}, "notes_on_the_results": {"notes": ["Every transition is moved up by 0.88 eV, which makes the least direct gap 4.27 eV, as in HSE06. That is also its band gap, to within 0.02 eV.", "The transition across r²SCAN+rVV10's least direct gap, at Γ, is forbidden or nearly so: its Kane energy 2|p|²/m is under 0.01 eV. The first transition at that point whose mean Kane energy is 1 eV or more lies 0.11 eV higher. But absorption is strong just above that gap, so the transition across the least direct gap doesn't describe the edge.", "Some polarisation reaches 1 per μm at 4.29 eV, and at 4.40 eV all of them do, a spread of 0.11 eV. The first polarisation lies nearly perpendicular to the bc plane and the last along c, 84° apart.", "Up to 11 eV, the mean ε₂, smoothed by 0.1 eV, has peaks of 5.6 at 4.5 eV, 2.9 at 6.1 eV and 2.5 at 7.6 eV."]}, "run_times": {"this_property": ["HSE06 single point with band energies (56 atoms, 12 k-points, bands at 7 k-points): 38 s on 16 vCPUs (Intel Xeon).", "r²SCAN+rVV10 single point with independent-particle optics (56 atoms, 36 k-points, 257 bands, k·p interpolation between the k-points): 45 s on 16 vCPUs (Intel Xeon).", "r²SCAN+rVV10 single point with independent-particle optics (56 atoms, 36 k-points, 1 k-point for the optics, 81 empty bands): 46 s on 16 vCPUs (Intel Xeon).", "Together these used 34 vCPU-minutes."]}}